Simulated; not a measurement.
{"formula": "BaCO3", "space_group": "Pnma", "property": "vacancy", "of": {"defect": "Ba vacancy", "charge": 0}, "method": {"name": "r²SCAN supercell, relaxed in a fixed cell", "program": "dft", "known_error": "In 25 pure metals the vacancy's energy was 0.3 eV from the measured one on average and up to 1.1 eV off, and five vacancies other than O's in compounds with a gap were 0.2 to 1.1 eV too low; no alloy or metallic compound was checked, and of magnetic compounds only two oxides, whose O vacancies were 0.3 and 0.9 eV too high."}, "notes": ["It is in a supercell of 80 atoms that repeats every 11.0 Å.", "In the compound the chemical potential of Ba is at most its element's, and wherever it is lower, the vacancy costs less by as much.", "Only the neutral defect was calculated, though in a crystal with a gap a charged one may cost less.", "The remaining notes are on the crystal's structure and ground state.", "The gap in r²SCAN is typically 20 to 30% too narrow, by our tests."], "caution": "Some of these results are doubtful; see the notes after them.", "structure": {"cell": {"a": 6.396, "b": 5.332, "c": 8.948}, "sites": [["Ba", "4c", 0.2458, 0.25, 0.0838], ["C", "4c", 0.0823, 0.25, 0.7441], ["O", "4c", 0.0892, 0.25, 0.6001], ["O", "8d", 0.0825, 0.0406, 0.8163]], "relaxed_in": "r²SCAN", "starting_structure": "a measured one from the Crystallography Open Database"}, "values": {"formation_energy_with_its_atom_put_in_its_element_eV": 10.65, "the_same_with_no_atom_moved_eV": 11.15, "element_as": "bcc Ba (space group Im-3m)", "change_of_net_moment_muB": null}, "ground_state": {"method": "r²SCAN", "program": "dft", "energy_above_hull_meV_per_atom": 0, "magnetic_order": "none"}, "notes_on_the_results": {"notes": ["Relaxing moves the nearest atoms: 9 O by 0.12 to 0.27 Å outwards; 3 C by 0.14 Å outwards on average.", "It has a moment of 0.58 μB. This cell's electrons don't divide between the spins in whole numbers, as a lone defect's would, so its moment is unsure. The crystal's gap in r²SCAN is 5.00 eV, and the vacancy leaves 2.0 empty states about 0.1 eV above the valence band.", "Many real oxides, nitrides and halides trap a hole on one or two anions beside a cation's vacancy, and a functional without exact exchange tends to spread it. So such a vacancy's empty levels may lie much deeper in the gap, and nothing here shows that it is a shallow acceptor.", "A learned potential (PET-OMat) gave DFT its first guess, and found no other low minimum by pushing the atoms around this vacancy. Four further starting structures for DFT had a new bond between two of the vacancy's anions. Those gave no clearly lower form."]}, "run_times": {"this_property": ["The learned potential PET-OMat, relaxations of a supercell with a vacancy (79 atoms, 1 defect position): 99 s on 16 vCPUs (AMD EPYC).", "r²SCAN relaxation in a fixed cell, 11 runs (9 k-points): from 34 s (80 atoms, 6 steps) to 95 s (79 atoms, spin-polarised, 6 steps) on 16 vCPUs (AMD EPYC), summing to 12 min.", "r²SCAN single point, 20 runs (79 atoms, spin-polarised): from 38 s to 94 s (both of those: 9 k-points) on 16 vCPUs (AMD EPYC), summing to 19 min.", "r²SCAN single point, 2 runs (20 atoms): 8 s (36 k-points) and 12 s (64 k-points) on 4 vCPUs (AMD EPYC).", "Together these used 8.7 vCPU-hours.", "Its runs, timed or not, include those on the perfect crystal, but not any shared ones behind its element's energy."]}}